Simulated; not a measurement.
{"property": "migration barrier of a dopant or an impurity", "host": "ZnTe", "host_structure": "zinc-blende", "guest": "F", "defect": "interstitial F", "charge": -1, "unpaired_electrons": 0, "choice_of_charge": "A rough first look in r²SCAN tried the charges +1 and −1. This one was taken as the lowest of those over part of the gap. It needn't be the stable one at a given Fermi level.", "definition": "The highest point of the lowest path that was found on which the guest can travel without end in at least one direction, counted from the defect's lowest form (a form is a relaxed local minimum), at a fixed charge and spin. As for diffusion in equilibrium, the path needn't pass through that form, though a guest that starts there has to get out of it first. The guest may take a host atom's site while that atom stays beside it (within 3.3 Å for the lowest form, unless the path has a lower one, and about 4.7 Å on the way, or 0.3 Å more in the larger cell). It leaves out the energy to form the defect, and any trapping at others.", "method": "Plane-wave PAW DFT in our DFT code, on the host's r²SCAN lattice, with the supercell fixed and all atoms free. Forms were relaxed from many starts and joined by climbing-image elastic bands, in r²SCAN at 420 eV, in 64 sites with 2×2×2 k-points. The search then went on from its low forms and hops in 128 sites with one mean-value k-point. In all it took 41 relaxations and 25 bands in r²SCAN. r²SCAN's barrier is from single points on the deciding structures, at 520 eV with 2×2×2 k-points. HSE06's adds to each of those the change from r²SCAN to HSE06 in the 64-site cell, where both relaxed the forms and the bands. HSE06 had no search of its own. The barrier has no spin polarisation. Single points at 420 eV, with the searches' k-points, then tested the lowest form and the highest saddle against r²SCAN's triplet and, if that lay under 2.5 eV above, against a start with opposite spins. Warnings about magnetism can come from those. A charged cell has a uniform background, and no correction, which would nearly cancel in a barrier. There is no zero-point, thermal, spin–orbit or added dispersion term.", "known_errors": "Against measured barriers of interstitials, r²SCAN missed 13 in covalent semiconductors, mostly silicon, by 0.11 eV on average (at worst 0.75 too low); 5 of H, Li and He in TiO₂, SnO₂ and In₂O₃ by 0.42 eV on average (at worst 1.15 too low); and 10 loosely measured ones, most in nitrides, by 0.43 eV on average (at worst 1.15 too low). HSE06 did about as well. None was of a halogen or in HfO₂, ZrO₂ or Al₂O₃, and a measured barrier can include trapping or be along a harder direction. The search can miss a lower form or path. A second one, with other random starts and twice the effort, moved 3 of 97 barriers by over 0.1 eV. VASP, on the same structures, came within 0.02 eV of 18 r²SCAN barriers of closed-shell defects in hosts with a gap, on average, and 0.11 at worst.", "migration_barrier_eV": {"r2SCAN": 0.95, "HSE06": 0.89}, "r2SCAN_barrier_is_for_travel": "in all three dimensions", "directions": {"about": "These are r²SCAN's as relaxed, and those by extent count from form A. Directions and planes are in the conventional cell, and stand for their equivalents, which together may span more dimensions than one path does. All but the lowest had a lighter search, and so are upper bounds.", "r2SCAN_barriers_by_extent_of_travel_eV": {"in all three dimensions": 0.95}}, "path": {"about": "Structures and energies here are r²SCAN's as relaxed, before the final single points, and energies count from form A. A letter stands for all of a form's copies by symmetry, and a hop may be taken either way. Up to five of the lowest forms are listed, with those on the path. Other atoms than those named may lie well off their sites.", "forms": {"A": {"r2SCAN_energy_eV": 0.0, "is": "F between the sites. Nearest to the guest are 3 Zn at 2.19 to 2.23 Å."}, "B": {"r2SCAN_energy_eV": 1.07, "is": "F between the sites. Nearest to the guest are 4 Te at 2.72 to 2.75 Å and 6 Zn at 2.95 to 3.00 Å."}}, "hops": [{"hop": 1, "between": ["A", "A"], "largest_moves": "F by 4.1 Å", "r2SCAN_energies_along_it_eV": [0.0, 0.15, 0.58, 0.9, 0.95, 0.94, 0.78, 0.36, 0.09, 0.0], "is_the_highest": true}, {"hop": 2, "between": ["A", "A"], "largest_moves": "Zn by 0.4 Å and Zn by 0.4 Å", "r2SCAN_energies_along_it_eV": [0.0, 0.0, 0.0, 0.0, 0.0]}], "a_sequence_of_hops_that_repeats": [1, 2], "at_the_highest_saddle": "Nearest to the guest are 1 Zn at 2.01 Å."}, "r2SCAN_as_relaxed_by_sites_in_the_supercell_eV": {"64": 0.96, "128": 0.95, "64, for the larger cell's form and saddle": 0.96}, "structures": {"about": "The cells are the host's r²SCAN ones. The atoms are those within 4.5 Å of the guest, in Å from it, as r²SCAN relaxed them. The saddle needn't lie beside the lowest form.", "space_group": "F-43m (216)", "conventional_cell_ang": [[6.114, 0.0, 0.0], [0.0, 6.114, 0.0], [0.0, 0.0, 6.114]], "supercell_ang": [[0.0, 12.227, 12.227], [12.227, 0.0, 12.227], [12.227, 12.227, 0.0]], "lowest_form": ["F 0.00 0.00 0.00", "Zn 1.36 -1.21 1.21", "Zn -1.23 -1.22 -1.38", "Zn -1.23 1.39 1.23", "Zn 1.60 1.61 -1.61", "Te 0.08 -3.11 -0.10", "Te 0.08 0.10 3.11", "Te -3.12 0.10 -0.09", "Te 3.21 0.12 -0.12", "Te 0.11 0.12 -3.22", "Te 0.11 3.22 -0.12"], "highest_saddle": ["F 0.00 0.00 0.00", "Zn 0.02 -2.01 0.01", "Te -1.75 -1.03 1.79", "Te 1.80 -1.02 -1.75", "Te -1.51 2.05 -1.51", "Te 1.54 2.04 1.54", "Zn -3.00 0.54 0.10", "Zn 0.11 0.55 -3.01", "Zn -0.06 0.54 3.05", "Zn 3.06 0.55 -0.07", "Zn 0.02 3.57 0.01", "Te -1.45 -3.86 -1.46", "Te 1.49 -3.86 1.48"]}, "warnings_in_any_run_including_those_set_aside": {"cutoff_below_recommended": "The cutoff of 420 eV is below the recommended 500 eV.", "lost_moment": "An atom or the cell lost its initial magnetic moment.", "barrier_in_doubt": "The path is highest at an end point, so it has no barrier, to the accuracy of force_tolerance."}, "run_times": ["a first look at one charge, with several r²SCAN relaxations side by side, in our DFT code (65 atoms): 929 s on 16 vCPUs (AMD EPYC).", "a stretch of the search, which is many r²SCAN relaxations and elastic bands, in our DFT code, 3 runs (65 to 129 atoms): 2,106 to 6,186 s each on 16 vCPUs (AMD EPYC).", "r²SCAN single point, in our DFT code, 2 runs (65 atoms): 86 to 103 s each on 16 vCPUs (AMD EPYC).", "r²SCAN single point, at the higher cutoff and on the finer mesh, in our DFT code, 3 runs (129 atoms): 191 to 302 s each on 16 vCPUs (AMD EPYC).", "relaxations in r²SCAN and then in HSE06, in our DFT code (65 atoms): 434 s on 16 vCPUs (AMD EPYC).", "elastic bands in r²SCAN and then in HSE06, with their ends' relaxations, in our DFT code, 2 runs (65 atoms): 861 to 1,114 s each on 32 vCPUs (AMD EPYC).", "HSE06 single point, in our DFT code (65 atoms): 348 s on 16 vCPUs (AMD EPYC).", "r²SCAN single points that test a closed shell against spin-polarised states, in our DFT code (129 atoms): 532 s on 16 vCPUs (AMD EPYC).", "r²SCAN and HSE06 single points that test a closed shell against spin-polarised states, in our DFT code, 2 runs (65 atoms): 2,008 to 2,288 s each on 16 vCPUs (AMD EPYC)."]}